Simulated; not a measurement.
{"formula": "Li4Dy3HoTe8", "space_group": "R-3m", "property": "relaxed structure and formation energy", "method": {"name": "r²SCAN+rVV10", "program": "our DFT code"}, "notes": ["A learned potential took the relaxation's first steps, and DFT finished it. No distortion of lower symmetry was looked for, except any that an order of spins or orbitals brings, so the crystal may be unstable against one.", "The values with spin–orbit coupling rest on a further run, with no atom moved. All the others leave it out. In our tests on six compounds, our DFT code and VASP differed by 0.01 eV per atom on average in the coupling's effect on the formation energy.", "The hull is built from a list of measured and predicted phases of these elements, in the same method. Most of those were relaxed by a learned potential and then loosely by DFT, which in a few left the potential's cell as it was.", "A label such as Li1 counts that element's sites, in the structure's order.", "The formation energy is relative to bcc Li, hcp Dy (taken without spin, though weak 5d moments would lower that metal by about 20 meV per atom in r²SCAN with 4f frozen), hcp Ho (taken without spin, though weak 5d moments would lower that metal by about 20 meV per atom in r²SCAN with 4f frozen) and trigonal Te.", "Our list of phases has no other structure of this formula, so none was compared.", "Dy and Ho are calculated as trivalent, with their 4f electrons held in the core, so those moments and levels are left out. Their PAW files are pslibrary's, regenerated with an added f projector that was set by agreement with VASP.", "Holding 4f in the core leaves false steps in formation energy from one lanthanide to the next. The energy above the hull mostly cancels these steps. A frozen 4f shell overstates the lanthanides' contraction. In our r²SCAN tests against measured cells, insulators' volumes were typically 2% too large with Pr or Nd and 1 to 2% too small with Dy to Tm, against 0.5% too large with Y, La or Lu.", "The gap in r²SCAN+rVV10 is typically 20 to 30% too narrow, by our tests.", "With spin–orbit coupling a gap in r²SCAN+rVV10 is usually too narrow, so it needn't be nearer the real one than the gap without.", "Its values with spin–orbit coupling are our DFT code's without it, plus the changes that VASP finds in r²SCAN, since our DFT code can't add it with our PAW files that hold 4f electrons in the core."], "caution": "Some of these results are doubtful; see the notes after them.", "values": {"formation_energy_eV_per_atom": -1.523, "energy_above_hull_meV_per_atom": 0, "band_gap_eV": 1.22, "density_g_per_cm3": 6.26, "volume_Å3_per_atom": 28.21, "magnetic_order_without_4f_moments": "none", "formation_energy_with_spin_orbit_eV_per_atom": -1.509, "band_gap_with_spin_orbit_eV": 0.93, "dimensions_of_bonding": 3, "is_polar": false, "nearest_neighbours_Å": {"Li–Te": 3.02, "Dy–Te": 3.06, "Ho–Te": 3.06}, "neighbours": {"Li1": "6 Te at 3.03 Å [LiTe₆ octahedron]", "Li2": "6 Te at 3.02 Å [LiTe₆ octahedron]", "Dy": "6 Te at 3.06 Å [DyTe₆ octahedron]", "Ho": "6 Te at 3.06 Å [HoTe₆ octahedron]", "Te1": "3 Li at 3.02 Å and 3 Dy at 3.06 Å", "Te2": "3 Li (2 at 3.02 and 1 at 3.03 Å), 1 Ho at 3.06 Å and 2 Dy at 3.06 Å"}, "lowest_mixture_of_other_formulas": [{"formula": "LiDyTe2", "space_group": "R-3m", "share_of_atoms": 0.75, "formation_energy_eV_per_atom": -1.525, "structure_is_by_analogy": true}, {"formula": "LiHoTe2", "space_group": "R-3m", "share_of_atoms": 0.25, "formation_energy_eV_per_atom": -1.518, "structure_is_by_analogy": true}], "energy_above_that_mixture_meV_per_atom": 0}, "structure": {"cell": {"a": 8.62, "c": 21.04}, "sites": [["Li", "3a", 0, 0, 0], ["Li", "9e", 0.5, 0, 0], ["Dy", "9d", 0.5, 0, 0.5], ["Ho", "3b", 0, 0, 0.5], ["Te", "6c", 0, 0, 0.2516], ["Te", "18h", 0.1662, 0.8338, 0.5847]], "relaxed_in": "r²SCAN+rVV10", "before_relaxation": {"source": "a calculated one from the Alexandria database", "space_group": "R-3m", "cell": {"a": 8.679, "c": 21.167}, "sites": [["Li", "3a", 0, 0, 0], ["Li", "9e", 0.5, 0, 0], ["Dy", "9d", 0.5, 0, 0.5], ["Ho", "3b", 0, 0, 0.5], ["Te", "6c", 0, 0, 0.2518], ["Te", "18h", 0.1662, 0.8338, 0.585]]}}, "notes_on_the_results": {"notes": ["Through its 6 Te, Li1 shares edges with 6 Li and 6 Dy, and corners with 6 Ho. Through its 6 Te, Li2 shares edges with 6 Li, 4 Dy and 2 Ho, and corners with 6 Dy. Through its 6 Te, Dy shares edges with 6 Li, 4 Dy and 2 Ho, and corners with 6 Li. Through its 6 Te, Ho shares edges with 6 Li and 6 Dy, and corners with 6 Li.", "No moments survive from a start with parallel spins.", "Whether the band gap is direct is left open, since the calculated cell is nearly 4 copies of a smaller one, whose bands it folds together.", "In VASP's r²SCAN, the gap with spin–orbit coupling is 0.97 eV, against 1.26 eV without it. Its band edges weren't searched for again with spin–orbit coupling, so its gap with that may be too wide."], "on_the_method": {"known_error": "On compounds with a large volume per atom in our tests, it missed measured formation enthalpies by 0.06 eV per atom and volumes by 1.7% on average. Its competing phases and elements may have used any of our builds. Put on one zero, their energies agreed within 0.13 meV per atom in nine of ten, but about one magnetic run in fifty ended in another state."}}, "run_times": {"relaxation_and_ground_state": ["The learned potential PET-OMat, first guess at the structure, which DFT may not use (16 atoms): 10 s on 4 vCPUs (AMD EPYC).", "Our DFT code, r²SCAN+rVV10 single point, 2 runs (16 atoms): 29 s (3×3×3 k-mesh, spin-polarised) and 32 s (108 k-points) on 4 vCPUs (Intel Xeon).", "Our DFT code, r²SCAN+rVV10 relaxation (16 atoms, 3×3×3 k-mesh, 5 steps): 9 s on 16 vCPUs (Intel Xeon).", "Our DFT code, r²SCAN+rVV10 single point with band energies (16 atoms, 3×3×3 k-mesh, bands at 35 k-points): 15 s on 16 vCPUs (Intel Xeon).", "Our DFT code, r²SCAN+rVV10 single point with band energies (16 atoms, 3×3×3 k-mesh, bands at 3 k-points): 20 s on 4 vCPUs (Intel Xeon)."]}}